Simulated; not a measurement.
{"property": "binding energies and charge levels of a defect pair", "host": "zinc-blende GaAs", "formula": "GaAs", "space_group": "F-43m", "defect": "Be on a site of Ga next to an interstitial Li", "symbol": "Be_Ga–Li_i", "method": "The defects' values and the gaps are calculated by DFT, and not measured. The main ones are the hybrid HSE06's, with r²SCAN's beside them where those were obtained. The program is the DFT code, a plane-wave PAW code, at 420 eV, with one mean-value k-point in each supercell. In every functional the cell is held at r²SCAN's lattice, and the host's sites and the distances between them are r²SCAN's. At each charge r²SCAN relaxed many starts in the small cell (sites, bonds made or broken, spins and random moves), and the best of those in the main cell. HSE06 then relaxed the best few at the charges that might be stable, with further starts where a carrier might settle on one atom. In the main cell the lowest states' energies add r²SCAN's change from that k-point to a 2×2×2 mesh. Charged cells have Kumagai and Oba's correction (Phys. Rev. B 89, 195205), by our own code, with the static permittivity. Band edges are the perfect crystal's in the same functional, a hybrid's from a coarse mesh plus r²SCAN's change to a fine one, and they aren't shifted to the measured gap. As a check of the size, r²SCAN's lowest structures were relaxed again in the large cell. There is no spin–orbit coupling, dispersion term or vibrational energy. Each run's spin is collinear and fixed. Open shells with no net spin were tried only on dangling bonds in a covalent crystal, or where some moments had turned over by themselves. Holes on separate anions were mostly tried only with parallel spins, so their net spin is undecided.", "known_error": "Against 60 measured levels of pairs, most of them in Si and none a deep one in an oxide, this method's HSE06 missed by 0.09 eV on average and by at most 0.42, so close levels or spins may be in the wrong order, and 14 of the 60 came out metastable or at or beyond a band's edge. Against 18 measured binding energies HSE06 missed by 0.21 eV on average and by at most 0.74, nearly always binding too strongly. Other functionals' values weren't checked against measurements. Levels in wide-gap oxides and nitrides are probably less sure, since they move with the share of exact exchange. The large cell moved about 95% of r²SCAN's levels and bindings by 0.09 eV or less, though it tends to move a layered host's further. Searching 61 defects again, with three times the random moves, found a lower state in HSE06 for 5 of them, by 0.2 to 0.5 eV, and at 7 of 183 stable charges.", "definitions": "The two parts are nearest neighbours of their kinds of site, and an interstitial lies beside its partner or on an atom beside it. A binding energy is the separate parts' energy less the pair's, so it's positive where they attract. At a fixed charge the parts share it in the cheapest way that their counted states allow, which may leave a hole (h⁺) or an electron (e⁻) to the crystal. At a given Fermi level each has its own stable charge, and electrons come and go at that level. A neutral defect is the lowest of its neutral state and its charged ones with their carriers given to the crystal, at the band's edge or self-trapped. Each charge has the lowest sites, shape and spin that were found for it, so a level may join states on unlike sites. Levels are thermodynamic. Stable charges, structures and unlabelled values are HSE06's. A level at or just beyond an edge is of a localised state, and may lie inside the real gap, above all where HSE06's is too narrow. Another functional's values are for the same charges, from its own valence band, and may lie outside its own gap. They're left out where no such state was obtained in it, or its lowest isn't counted. A state isn't counted if a carrier has over 30% of its weight spread on the far half of the atoms, so shallow, hydrogen-like levels are missing, and such a donor or acceptor shows as charged across the gap. Nor is one in which the host breaks down at an extreme charge, by joining its anions with more holes than the parts bring or by further atoms leaving their sites, though most that have a milder charge's shape do count, as do most pairs with v_O at +2. Such states weren't searched in full. A state's energy is its cell's less the perfect cell's, with its electrons exchanged at the valence band's top and no reservoir for its atoms. Its nearest atoms are in Å from its middle. An atom's moment is the spin in its share of the cell, which can be a neighbour's dangling bond's. A small v is a vacancy.", "notes_with_values_in_HSE06_unless_they_name_another_method": [], "band_gap_eV": {"HSE06": 1.35, "r2SCAN": 0.96}, "binding_energies": {"at_fixed_charge": [{"reaction": "Be_Ga(-1) + Li_i(+1) → Be_Ga–Li_i(0)", "binding_eV": {"HSE06": 0.32, "r2SCAN": 0.31, "r2SCAN_in_the_large_cell": 0.3}}], "by_fermi_level_in_HSE06": [{"fermi_level": "the valence band's top", "reaction": "Be_Ga(-1) + Li_i(+1) → Be_Ga–Li_i(0)", "binding_eV": {"HSE06": 0.32}}, {"fermi_level": "mid-gap", "reaction": "Be_Ga(-1) + Li_i(+1) → Be_Ga–Li_i(0)", "binding_eV": {"HSE06": 0.32}}, {"fermi_level": "the conduction band's bottom", "reaction": "Be_Ga(-1) + Li_i(+1) → Be_Ga–Li_i(0)", "binding_eV": {"HSE06": 0.32}}], "between_neutral_defects_in_HSE06": {"binding_eV": {"HSE06": 1.67}, "with_their_carriers_in_the_crystal": ["Be_Ga(-1)", "Li_i(+1)"]}}, "stable_charges_in_HSE06": [0], "charge_transition_levels": [], "parts_alone": {"Be_Ga": {"stable_charges_in_HSE06": [-1], "charge_transition_levels": []}, "Li_i": {"stable_charges_in_HSE06": [1], "charge_transition_levels": []}}, "states": [{"method": "HSE06, with r²SCAN's change to the finer mesh in its energy", "charge": 0, "stable_for_fermi_levels_eV": [0.0, 1.35], "net_spin_μB": 0, "structure": "One Li lies between the sites, with 1 Be at 2.40 Å, 3 Ga at 2.60 Å and 6 As at 2.67 to 2.89 Å. One Be lies on a 4-fold site of Ga, with 4 As at 2.24 to 2.34 Å and 1 Li at 2.40 Å. Those two atoms are 2.40 Å apart.", "energy_eV": {"HSE06": 3485.516}, "of_which_Kumagai_Oba_correction_eV": 0, "nearest_atoms": ["Li -0.69 -0.69 -0.69", "Be 0.69 0.69 0.69", "As 1.98 1.99 1.98", "As 1.98 -0.68 -0.69", "As -0.69 -0.68 1.98", "As -0.69 1.98 -0.69", "Ga -2.22 -2.22 0.75", "Ga 0.75 -2.22 -2.22", "Ga -2.22 0.76 -2.22", "As -0.77 -3.58 -0.77", "As -0.77 -0.76 -3.58", "As -3.58 -0.76 -0.77"], "next_state_found": {"method": "HSE06, with r²SCAN's change to the finer mesh in its energy", "higher_by_eV": {"HSE06": 0.02}, "net_spin_μB": 0, "structure": "One Li lies between the sites, with 4 As at 2.44 to 2.50 Å, 1 Be at 2.81 Å and 5 Ga at 2.85 to 2.91 Å. One Be lies on a 4-fold site of Ga, with 4 As at 2.28 to 2.33 Å and 1 Li at 2.81 Å. Those two atoms are 2.81 Å apart."}}], "search": {"charges_tried": [-2, -1, 0, 1, 2], "r2SCAN_relaxations_in_the_small_cell": 231, "r2SCAN_relaxations_in_the_main_cell": 14, "HSE06_relaxations": 2}, "host_crystal": {"lattice": "relaxed in r²SCAN", "primitive_cell_Å": ["2.8335 -2.8335 0.0000", "-2.8335 0.0000 -2.8333", "2.8335 2.8335 0.0000"], "atoms_Å": ["Ga 0.0000 0.0000 0.0000", "As 1.4167 -1.4167 -1.4167"], "static_permittivity_in_r2SCAN_xx_yy_zz": [13.6, 13.6, 13.6], "supercells": {"small": {"atoms": 64, "nearest_image_Å": 11.3}, "main": {"atoms": 216, "nearest_image_Å": 17.0, "matrix": [[3, 6, 3], [3, 0, 3], [3, 0, -3]], "k_point": [0.23, -0.23, -0.25]}, "large": {"atoms": 440, "nearest_image_Å": 23.7}}}, "run_times": ["search of many r²SCAN relaxations, four at a time, in the small cell, 9 runs (64 to 65 atoms): 607 to 2,097 s each on 16 vCPUs (AMD EPYC).", "r²SCAN relaxation, in the main cell: 72 s on 32 vCPUs (AMD EPYC).", "r²SCAN relaxation, in the main cell, 14 runs: 7 to 19 s each on one H100.", "HSE06 band edges, in the primitive cell (2 atoms): 15 s on 32 vCPUs (AMD EPYC).", "r²SCAN band edges, in the primitive cell, 2 runs (2 atoms): 6 to 25 s each on 32 vCPUs (AMD EPYC).", "HSE06 relaxation, in the main cell, 3 runs: 16 to 19 s each on one H100.", "r²SCAN single point, in the main cell on 2×2×2 k-points: 273 s on 32 vCPUs (AMD EPYC).", "r²SCAN single point, in the main cell on 2×2×2 k-points, 8 runs: 11 to 20 s each on one H100.", "r²SCAN single point, in the main cell, 2 runs: 5 s each on one H100.", "r²SCAN relaxation, in the large cell, 2 runs: 14 to 18 s each on one H100."]}